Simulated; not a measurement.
{"formula": "La4Hf3O12", "space_group": "P-1", "property": "band gap under pressure", "method": {"name": "r²SCAN, from cells of slightly less and more volume with the shape and atoms relaxed, at 0 K", "program": "dft", "known_error": "In our tests of r²SCAN on nine mostly stiff crystals without moments, the gap's dE/d ln V was on average 1.0 eV from the measured one and its dE/dP 7 meV per GPa, though a soft crystal's error per GPa can be many times that."}, "notes": ["The slopes leave out spin–orbit coupling, which can change them.", "The remaining notes are on the crystal's structure and ground state.", "The gap in r²SCAN is typically 20 to 30% too narrow, by our tests."], "caution": "Some of these results are doubtful; see the notes after them.", "structure": {"cell": {"a": 6.576, "b": 6.736, "c": 13.08, "alpha": 98.79, "beta": 98.36, "gamma": 99.41}, "sites": [["La", "2i", 0.1232, 0.1275, 0.3977], ["La", "2i", 0.1896, 0.3893, 0.6824], ["La", "2i", 0.2161, 0.3931, 0.1798], ["La", "2i", 0.3493, 0.7058, 0.9565], ["Hf", "2i", 0.1059, 0.1371, 0.9021], ["Hf", "2i", 0.3533, 0.6646, 0.451], ["Hf", "2i", 0.4827, 0.9887, 0.7458], ["O", "2i", 0.0501, 0.8431, 0.9581], ["O", "2i", 0.0533, 0.399, 0.8465], ["O", "2i", 0.1026, 0.8133, 0.4628], ["O", "2i", 0.1142, 0.4459, 0.3472], ["O", "2i", 0.1755, 0.0528, 0.7288], ["O", "2i", 0.2041, 0.0186, 0.2017], ["O", "2i", 0.3092, 0.3778, 0.0161], ["O", "2i", 0.3366, 0.4185, 0.5303], ["O", "2i", 0.4109, 0.0664, 0.9002], ["O", "2i", 0.4228, 0.6905, 0.7806], ["O", "2i", 0.4408, 0.7239, 0.3068], ["O", "2i", 0.4962, 0.8611, 0.5935]], "relaxed_in": "r²SCAN", "starting_structure": "a guess, made by putting other elements into another crystal's structure, and relaxing or resizing it with learned potentials"}, "values": {"gap_slope_with_pressure_meV_per_GPa": null, "gap_slope_with_log_volume_eV": null, "least_direct_gap_slope_with_log_volume_eV": null, "hydrostatic_bulk_modulus_GPa": 153}, "ground_state": {"method": "r²SCAN", "program": "dft", "energy_above_hull_meV_per_atom": 87, "band_gap_eV": 4.2, "band_gap_with_spin_orbit_eV": 4.19, "magnetic_order": "none"}, "notes_on_the_results": {"notes": ["With 2% less and more volume (steps of 0.02 in ln V), and the shape and atoms relaxed, the pressure changes by +3.26 and −2.85 GPa, which is a bulk modulus of 153 GPa. Each 1% of volume changes a by 0.27%, b by 0.32% and c by 0.42%, and the angles too.", "The r²SCAN gap changes by +19 meV when squeezed and by +13 meV when stretched. Those make no single slope. The squeezed side alone gives a dE/d ln V of −0.97 eV and the stretched side 0.63, and neither counts as a result.", "The least direct gap changes by +29 meV when squeezed and by −13 meV when stretched. Those make no single slope. The squeezed side alone gives a dE/d ln V of −1.44 eV and the stretched side −0.64, and neither counts as a result."]}, "run_times": {"this_property": ["r²SCAN relaxation in a fixed cell, 11 runs (38 atoms, 84 k-points): from 56 s (1 step) to 5.4 min (7 steps) on 16 vCPUs, summing to 35 min.", "r²SCAN single point with band energies, 3 runs (38 atoms, bands at 61 k-points): from 56 s (18 k-points) to 65 s (24 k-points) on 16 vCPUs (Intel Xeon), summing to 3.0 min.", "Together these used 10 vCPU-hours."]}}